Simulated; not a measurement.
{"formula": "Y(ClO4)3", "space_group": "P6_3/m", "property": "elastic stiffness", "method": {"name": "r²SCAN, from the stresses under strains of about 1% with the atoms relaxed, at 0 K", "program": "dft", "known_error": "In our tests of r²SCAN on semiconductors and insulators without moments, the bulk modulus was typically 6% from the measured one (167 crystals), and the shear modulus 4%, mostly too high (57)."}, "notes": ["The constants are the independent ones, in Voigt's notation, with x along a and y in the plane of a and b.", "The first three moduli are a polycrystal's, as Hill's means of Reuss's and Voigt's bounds, and they give the sound speeds and the Debye temperature. The hydrostatic bulk modulus is a single crystal's, in the limit of zero pressure. The minimum conductivity is Cahill's estimate of what vibrations alone would carry in the same solid fully disordered, at high temperature, and isn't the crystal's.", "An elastically stable crystal can still have unstable vibrations.", "The remaining notes are on the crystal's structure and ground state.", "The gap in r²SCAN is typically 20 to 30% too narrow, by our tests."], "values": {"bulk_modulus_GPa": 35.4, "shear_modulus_GPa": 14.1, "young_modulus_GPa": 37.4, "poisson_ratio": 0.32, "elastically_stable": true, "elastic_constants_GPa": {"C11": 43.0, "C12": 20.6, "C13": 33.3, "C33": 90.2, "C44": 16.3}, "density_g_per_cm3": 2.97, "hydrostatic_bulk_modulus_GPa": 31.7, "bulk_modulus_bounds_GPa": [31.7, 39.0], "shear_modulus_bounds_GPa": [13.6, 14.7], "universal_anisotropy_index": 0.64, "bulk_over_shear_modulus": 2.5, "young_moduli_along_x_y_z_GPa": [28.5, 28.5, 55.3], "linear_compressibilities_along_x_y_z_per_TPa": [16.2, 16.2, -0.85], "longitudinal_sound_speed_km_per_s": 4.27, "transverse_sound_speed_km_per_s": 2.18, "mean_sound_speed_km_per_s": 2.44, "debye_temperature_K": 305, "minimum_lattice_thermal_conductivity_W_per_m_K": 0.85}, "structure": {"cell": {"a": 9.485, "c": 5.561}, "sites": [["Y", "2c", "1/3", "2/3", 0.25], ["Cl", "6h", 0.3936, 0.0941, 0.25], ["O", "6h", 0.0811, 0.3839, 0.25], ["O", "6h", 0.2894, 0.16, 0.25], ["O", "12i", 0.1467, 0.6468, 0.5395]], "relaxed_in": "r²SCAN", "starting_structure": "a calculated one from the Materials Cloud three-dimensional crystals database, as copied in the data set Massive Atomic Diversity"}, "ground_state": {"method": "r²SCAN", "program": "dft", "energy_above_hull_meV_per_atom": 104, "magnetic_order": "none"}, "run_times": {"this_property": ["r²SCAN relaxation in a fixed cell for the elastic constants, 5 runs (32 atoms, 54 k-points): from 13 s (2 steps) to 48 s (6 steps) on 16 vCPUs (AMD EPYC), summing to 2.5 min."]}}